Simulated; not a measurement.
{"formula": "Au5Zn4Sn", "space_group": "P4/mmm", "property": "relaxed structure and formation energy", "method": {"name": "r²SCAN", "program": "dft", "known_error": "On alloys and other crystals with few anions or none in our tests, it missed measured formation enthalpies by 0.05 eV per atom and volumes by 1.5% on average. Its competing phases and elements may have used any of our builds. Put on one zero, their energies agreed within 0.13 meV per atom in nine of ten, but about one magnetic run in fifty ended in another state."}, "notes": ["A learned potential took the relaxation's first steps, and DFT finished it. No distortion of lower symmetry was looked for, except any that an order of spins or orbitals brings, so the crystal may be unstable against one.", "The values with spin–orbit coupling rest on a further run, with no atom moved. All the others leave it out.", "The hull is built from a list of measured and predicted phases of these elements, in the same method. Most of those were relaxed by a learned potential and then loosely by DFT, which in a few left the potential's cell as it was.", "In our tests the cohesive energies of 22 transition metals missed by 0.4 eV per atom on average, and a compound carries its elements' errors in proportion.", "The states at the Fermi level are averaged over about 0.1 eV.", "A label such as Au1 counts that element's sites, in the structure's order.", "The formation energy is relative to fcc Au, hcp Zn and grey Sn.", "Our list of phases has no other structure of this formula, so none was compared.", "r²SCAN puts grey tin, the reference for Sn, about 0.1 eV per atom too far below white tin, the metal (against the real difference in Mehl et al., arXiv:2010.07168). So a metal's formation energy can be about 0.1 eV too high for each Sn atom, as our fit to measured intermetallics also finds, with a wide scatter. That changes its energy above the hull only where elemental Sn is a competing phase."], "values": {"formation_energy_eV_per_atom": -0.144, "energy_above_hull_meV_per_atom": 67, "cohesive_energy_eV_per_atom": 2.77, "band_gap_eV": 0.0, "states_at_fermi_level_per_eV_per_atom": 0.26, "unenhanced_sommerfeld_coefficient_mJ_per_K2_per_mol_of_atoms": 0.6, "density_g_per_cm3": 13.45, "volume_Å3_per_atom": 16.85, "magnetic_order": "none", "formation_energy_with_spin_orbit_eV_per_atom": -0.146, "band_gap_with_spin_orbit_eV": 0.0, "states_at_fermi_level_with_spin_orbit_per_eV_per_atom": 0.27, "dimensions_of_bonding": 3, "is_polar": false, "nearest_neighbours_Å": {"Au–Zn": 2.73, "Au–Sn": 3.08}, "neighbours": {"Au1": "8 Zn at 2.73 Å and 2 Au at 3.02 Å", "Au2": "8 Zn (4 at 2.73 and 4 at 2.74 Å) and 6 Au (1 at 3.00, 1 at 3.02 and 4 at 3.23 Å)", "Au3": "4 Zn at 2.73 Å, 5 Au (1 at 3.00 and 4 at 3.23 Å) and 4 Sn at 3.08 Å", "Zn1": "8 Au (4 at 2.73 and 4 at 2.74 Å) and 6 Zn (1 at 3.01, 1 at 3.02 and 4 at 3.23 Å)", "Zn2": "8 Au at 2.73 Å and 1 Zn at 3.02 Å", "Sn": "8 Au at 3.08 Å and 4 Sn at 3.23 Å"}, "shortest_distances_of_other_pairs_Å": {"Zn–Sn": 3.57}, "lowest_mixture_of_other_formulas": [{"formula": "AuZn", "space_group": "P2_13", "share_of_atoms": 0.8, "formation_energy_eV_per_atom": -0.232, "structure_is_by_analogy": true}, {"formula": "AuSn", "space_group": "P6_3/mmc", "share_of_atoms": 0.2, "formation_energy_eV_per_atom": -0.13, "structure_is_from": "the Materials Project"}], "energy_above_that_mixture_meV_per_atom": 67}, "structure": {"cell": {"a": 3.226, "c": 16.19}, "sites": [["Au", "1a", 0, 0, 0], ["Au", "2g", 0, 0, 0.1867], ["Au", "2g", 0, 0, 0.3717], ["Zn", "2h", 0.5, 0.5, 0.0928], ["Zn", "2h", 0.5, 0.5, 0.2794], ["Sn", "1d", 0.5, 0.5, 0.5]], "relaxed_in": "r²SCAN", "before_relaxation": {"source": "a calculated one from the Alexandria database", "space_group": "P4/mmm", "cell": {"a": 3.256, "c": 16.459}, "sites": [["Au", "1a", 0, 0, 0], ["Au", "2g", 0, 0, 0.1879], ["Au", "2g", 0, 0, 0.374], ["Zn", "2h", 0.5, 0.5, 0.0939], ["Zn", "2h", 0.5, 0.5, 0.2815], ["Sn", "1d", 0.5, 0.5, 0.5]]}}, "notes_on_the_results": {"notes": ["The AuZn in the mixture lies 10 meV per atom below a measured form, which is in space group Pm-3m (COD 1510322).", "No lower state came from starting with parallel spins."]}, "run_times": {"relaxation_and_ground_state": ["The learned potential PET-MAD, first guess at the structure, which DFT may not use (10 atoms): 12 s on 4 vCPUs (AMD EPYC).", "r²SCAN single point, 5 runs (10 atoms): from 13 s (256 k-points, light settings) to 25 s (512 k-points) on 4 vCPUs (Intel Xeon), summing to 98 s.", "r²SCAN relaxation, 2 runs (10 atoms): 12 s (512 k-points, 6 steps) and 15 s (256 k-points, 8 steps) on 16 vCPUs.", "r²SCAN single point with band energies (10 atoms, 288 k-points, bands at 145 k-points): 16 s on 16 vCPUs (Intel Xeon).", "r²SCAN single point with density of states (10 atoms, 162 k-points, 1,296-point k-mesh for the density of states): 28 s on 4 vCPUs (Intel Xeon).", "r²SCAN+SOC single point with density of states (10 atoms, 162 k-points, 1,296-point k-mesh for the density of states): 31 s on 16 vCPUs (AMD EPYC).", "Together these used 29 vCPU-minutes."]}}